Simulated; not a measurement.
{"property": "core-level binding energies and their shifts (XPS)", "surface": "bare Pt(111)", "species": "What this step leaves on the surface.", "step": "Dissociative adsorption, on bare Pt(111): Ni(CO)₄ dissociates at its bond to CO", "equation": "Ni(CO)₄ → Ni(CO)₃* + CO*", "notation": "A star marks what is bound to the surface. CO is carbonyl.", "molecules": ["Ni(CO)₄, tetracarbonylnickel"], "structure_from": "r²SCAN+rVV10 in our DFT code relaxed it, after a search with a learned potential. In that functional the step's energy is -3.77 eV, where a negative one is downhill. That doesn't show that the step occurs, and the product may have lower forms.", "series": ["Core levels after a step on several surfaces: Ni(CO)₄ dissociates at its bond to CO, changing the surface"], "slab": "The slab was cut from the bulk crystal, with 4 atomic layers. The lowest 2 are held at the bulk's places. Here its cell has 64 Pt, Ni, 4 C and 4 O in all, on 1.07 nm², which makes 0.94 of the added species per nm².", "definition": "A binding energy is the energy that takes one electron out of that atom's core shell, with the other electrons relaxed and the nuclei held, as in the main line of an X-ray photoelectron spectrum (XPS). It counts from the Fermi level. For a shift from a gas, the clean face's work function is added. A shift is this line less the other, so that a positive one is a higher binding energy. Its initial-state part is the change in the depth of the shell's Kohn–Sham level without a hole, and its final-state part is the rest, which is negative where the hole is better screened. Satellites, multiplets and vibrations are left out.", "method": "Plane-wave PAW DFT in VASP 6.6.1, in r²SCAN, RPBE and PBEsol, all on that one structure, with a cutoff of 450 eV, real-space projectors, Gaussian smearing of 0.15 eV, a Γ-centred 3×3 mesh, and the Coulomb kernel cut off across the vacuum. The PAW files are Pt, Ni, C and O. Each energy is the difference of two self-consistent total energies, with and without the hole (ΔSCF). The hole is spherical and has no spin, and the rest of the core is frozen. The runs have no spin. The electron goes to the Fermi level. Our own classical correction, for a charge and its mirror image with the calculated dipole, takes out the repulsion of the hole's periodic images. Charges are Bader's, from critic2, and count the hole's own. They're only a rough guide to a shift, since a hole makes its atom's basin swell, and the border between two atoms of one element moves easily. So a species' gain of Bader electrons overstates what the hole draws from the slab, most of all where its atom is bonded to the surface. A bond here is a distance within about 0.4 Å of the sum of two covalent radii.", "scale": "The calculation gives only differences, so each functional is made to match one measured line of each element, which no shift depends on: Ni 2p3/2 at 852.8 eV from the Fermi level in NiAl (as given by Hsu et al., 1988); C 1s at 290.84 eV in CH4 gas (as given by Wang and Chong, 2025); O 1s at 539.9 eV in H2O gas (as given by Ozaki et al., 2016); Pt 4f7/2 at 71.07 eV from the Fermi level in platinum (as given by NIST Technical Note 1289).", "known_errors": "Our lab check was on faces of metals, clean and with atoms or small molecules. r²SCAN missed 19 measured shifts of the substrate's own top atoms by 0.07 eV on average, or 20% of their mean size (RPBE by 0.06 eV and PBEsol by 0.06 eV), and by 0.1 at most, and had the right sign in 15 of the 15 of 0.2 eV or more. It missed 34 binding energies by 0.20 eV on average, or 0.05% (RPBE by 0.26 eV and PBEsol by 0.27 eV), and by 0.7 at most. In a change of those from one species or surface to another it missed by 0.29 eV, or 23% of the changes' mean size. That met our own marks. It had no case like this one, with such a species on this sort of substrate, so these values' errors may be larger. A transition metal's own line in a compound is less sure: r²SCAN missed 6 measured shifts of Ti, Cr, Fe and Co between gases by 0.45 eV on average, or 18% (HSE06 by 0.30 eV). The scale of Ni is set in a metallic crystal, and carries over to other materials less well. On such scales r²SCAN's binding energies of gases were off from measurements by -0.1 to +0.1 eV for Sn, -1.2 to -0.3 eV for Ti, -1.1 to -0.3 eV for Cr, +0.3 to +0.4 eV for Fe and +0.2 to +0.9 eV for Co (at most 0.3%), and no other element was tested. A distance between such a line and another element's has that error too, and shifts between like compounds should be surer. On the molecules by which we chose the PAW files, r²SCAN's shifts differed on average from those of all-electron PySCF, whose whole core relaxes, by 0.08 eV for Ni (8%; 3 molecules; 0.23 eV in the final-state part alone), 0.05 eV for C (1%; 10 molecules; 0.03 eV in the final-state part alone), 0.03 eV for O (2%; 8 molecules; 0.05 eV in the final-state part alone) and 0.03 eV for Pt (2%; 3 molecules; 0.05 eV in the final-state part alone). In tests on Al, Cu or Ru, a line moved by 0.02 eV on average and 0.07 at most with the holes twice as far apart, at the same coverage (6 holes, in PBEsol); by 0.01 eV on average and 0.02 at most with a finer k-mesh (6 holes, in PBEsol); by 0.04 eV on average and 0.14 at most with a cutoff of 600 eV and exact projectors (6 holes, in r²SCAN). At the top of a tall species the holes' distance moved one by 0.11 eV. No thicker slab of a metal was tested. No shift of a surface species from a free molecule was checked against measurements, and such a one also has the error of the face's vacuum level. The lines are for this coverage, and include the field of the species in the other cells. In three PBEsol tests outside metals, a quarter of the coverage moved a line by 0.14 to 0.37 eV, or 14 to 27% of the species' change to the vacuum level. A line also depends on its structure: bonds 0.02 Å shorter moved one molecule's Hf 4f by 0.22 eV.", "doubts_on_the_structure": ["The program warned of the electronic state or energy of the lowest product (unconfirmed nonmagnetic state)."], "substrate": {"about": "Its own lines are of a hole in a supercell of 64 atoms of the bulk crystal, at the slab's calculated lattice. The scales' crystals have lattices of their own, so even a pure metal's line can differ a little from the one that sets its scale.", "binding_energy_eV": {"Pt 4f7/2": {"r²SCAN": 71.06, "RPBE": 71.06, "PBEsol": 71.06}}, "clean_face's_work_function_eV": {"r²SCAN": 5.79, "RPBE": 5.53, "PBEsol": 5.84}, "work_function_with_the_species_in_r²SCAN_eV": 5.92}, "lines": [{"line": "Ni 2p3/2", "atom": "Ni1", "which_is": "Ni in C3NiO3, bonded to 3 C, and to 3 Pt of the surface", "atoms_like_it_with_itself": 1, "bond_lengths_ang": {"C": [1.76, 1.92, 1.92], "surface Pt": [2.55, 2.55, 2.59]}, "height_over_the_clean_face's_outermost_heavy_atom_ang": 2.1, "binding_energy_eV": {"r²SCAN": 853.26, "RPBE": 853.27, "PBEsol": 853.27}, "shifts": [{"from": "free Ni(CO)4's Ni bonded to 4 C", "eV": {"r²SCAN": -2.77, "RPBE": -2.84, "PBEsol": -2.67}, "initial-state_part_in_r²SCAN_eV": -0.25, "final-state_part_in_r²SCAN_eV": -2.52}], "in_r²SCAN": {"bader_charge_without_and_with_the_hole_e": [0.51, 0.57], "species'_gain_of_bader_electrons_with_the_hole": 0.88, "correction_for_the_hole's_images_already_included_eV": -0.01}}, {"line": "C 1s", "atom": "C2", "which_is": "C in CO, bonded to O, and to 3 Pt of the surface", "atoms_like_it_with_itself": 1, "bond_lengths_ang": {"O": [1.18], "surface Pt": [2.08, 2.08, 2.1]}, "height_over_the_clean_face's_outermost_heavy_atom_ang": 1.4, "binding_energy_eV": {"r²SCAN": 285.76, "RPBE": 285.71, "PBEsol": 285.89}, "shifts": [{"from": "free Ni(CO)4's C bonded to O and Ni", "eV": {"r²SCAN": -2.47, "RPBE": -2.43, "PBEsol": -2.29}, "initial-state_part_in_r²SCAN_eV": 0.83, "final-state_part_in_r²SCAN_eV": -3.3}], "in_r²SCAN": {"bader_charge_without_and_with_the_hole_e": [0.89, 0.14], "species'_gain_of_bader_electrons_with_the_hole": 1.2, "correction_for_the_hole's_images_already_included_eV": 0.0}}, {"line": "O 1s", "atom": "O3", "which_is": "O in CO, bonded to C", "atoms_like_it_with_itself": 1, "bond_lengths_ang": {"C": [1.18]}, "height_over_the_clean_face's_outermost_heavy_atom_ang": 2.6, "binding_energy_eV": {"r²SCAN": 530.36, "RPBE": 530.39, "PBEsol": 530.48}, "shifts": [{"from": "free Ni(CO)4's O bonded to C", "eV": {"r²SCAN": -4.14, "RPBE": -4.16, "PBEsol": -4.0}, "initial-state_part_in_r²SCAN_eV": -0.79, "final-state_part_in_r²SCAN_eV": -3.35}], "in_r²SCAN": {"bader_charge_without_and_with_the_hole_e": [-1.09, -0.72], "species'_gain_of_bader_electrons_with_the_hole": 0.9, "correction_for_the_hole's_images_already_included_eV": 0.0}}, {"line": "C 1s", "atom": "C4", "which_is": "C in C3NiO3, bonded to O and Ni, and to Pt of the surface", "atoms_like_it_with_itself": 2, "bond_lengths_ang": {"O": [1.16], "Ni": [1.92], "surface Pt": [1.96]}, "height_over_the_clean_face's_outermost_heavy_atom_ang": 2.1, "binding_energy_eV": {"r²SCAN": 285.93, "RPBE": 285.82, "PBEsol": 286.02}, "shifts": [{"from": "free Ni(CO)4's C bonded to O and Ni", "eV": {"r²SCAN": -2.3, "RPBE": -2.32, "PBEsol": -2.16}, "initial-state_part_in_r²SCAN_eV": 0.88, "final-state_part_in_r²SCAN_eV": -3.18}], "in_r²SCAN": {"bader_charge_without_and_with_the_hole_e": [0.95, 0.26], "species'_gain_of_bader_electrons_with_the_hole": 1.04, "correction_for_the_hole's_images_already_included_eV": 0.0}}, {"line": "C 1s", "atom": "C5", "which_is": "C in C3NiO3, bonded to O and Ni", "atoms_like_it_with_itself": 1, "bond_lengths_ang": {"O": [1.13], "Ni": [1.76]}, "height_over_the_clean_face's_outermost_heavy_atom_ang": 3.8, "binding_energy_eV": {"r²SCAN": 286.07, "RPBE": 285.87, "PBEsol": 286.06}, "shifts": [{"from": "free Ni(CO)4's C bonded to O and Ni", "eV": {"r²SCAN": -2.16, "RPBE": -2.27, "PBEsol": -2.11}, "initial-state_part_in_r²SCAN_eV": 0.53, "final-state_part_in_r²SCAN_eV": -2.69}], "in_r²SCAN": {"bader_charge_without_and_with_the_hole_e": [1.06, 0.42], "species'_gain_of_bader_electrons_with_the_hole": 0.96, "correction_for_the_hole's_images_already_included_eV": -0.01}}, {"line": "O 1s", "atom": "O6", "which_is": "O in C3NiO3, bonded to C", "atoms_like_it_with_itself": 2, "bond_lengths_ang": {"C": [1.16]}, "height_over_the_clean_face's_outermost_heavy_atom_ang": 3.0, "binding_energy_eV": {"r²SCAN": 531.4, "RPBE": 531.39, "PBEsol": 531.47}, "shifts": [{"from": "free Ni(CO)4's O bonded to C", "eV": {"r²SCAN": -3.1, "RPBE": -3.15, "PBEsol": -3.01}, "initial-state_part_in_r²SCAN_eV": -0.12, "final-state_part_in_r²SCAN_eV": -2.98}], "in_r²SCAN": {"bader_charge_without_and_with_the_hole_e": [-1.1, -0.72], "species'_gain_of_bader_electrons_with_the_hole": 0.87, "correction_for_the_hole's_images_already_included_eV": -0.01}}, {"line": "O 1s", "atom": "O7", "which_is": "O in C3NiO3, bonded to C", "atoms_like_it_with_itself": 1, "bond_lengths_ang": {"C": [1.13]}, "height_over_the_clean_face's_outermost_heavy_atom_ang": 4.8, "doubt": "The hole draws much of an electron from the slab, although it lies over 4 Å above the surface. That state may be weak in a spectrum, whose main line would then lie higher.", "binding_energy_eV": {"r²SCAN": 532.7, "RPBE": 532.63, "PBEsol": 532.7}, "shifts": [{"from": "free Ni(CO)4's O bonded to C", "eV": {"r²SCAN": -1.8, "RPBE": -1.91, "PBEsol": -1.78}, "initial-state_part_in_r²SCAN_eV": 0.59, "final-state_part_in_r²SCAN_eV": -2.39}], "in_r²SCAN": {"bader_charge_without_and_with_the_hole_e": [-1.1, -0.7], "species'_gain_of_bader_electrons_with_the_hole": 0.9, "correction_for_the_hole's_images_already_included_eV": -0.05}}, {"line": "Pt 4f7/2", "atom": "Pt8", "which_is": "surface Pt bonded to 9 Pt, and to C and Ni of the species", "atoms_like_it_with_itself": 1, "bond_lengths_ang": {"Pt": "2.77 to 2.88", "species C": [2.1], "species Ni": [2.59]}, "height_over_the_clean_face's_outermost_heavy_atom_ang": 0.1, "binding_energy_eV": {"r²SCAN": 71.23, "RPBE": 71.19, "PBEsol": 71.17}, "shifts": [{"from": "the substrate's own line", "eV": {"r²SCAN": 0.17, "RPBE": 0.13, "PBEsol": 0.11}, "initial-state_part_in_r²SCAN_eV": -0.2, "final-state_part_in_r²SCAN_eV": 0.37}], "in_r²SCAN": {"bader_charge_without_and_with_the_hole_e": [-0.05, 0.03], "correction_for_the_hole's_images_already_included_eV": 0.0}}, {"line": "Pt 4f7/2", "atom": "Pt9", "which_is": "surface Pt bonded to 9 Pt, and to C and Ni of the species", "atoms_like_it_with_itself": 2, "bond_lengths_ang": {"Pt": "2.74 to 2.94", "species C": [1.96], "species Ni": [2.55]}, "height_over_the_clean_face's_outermost_heavy_atom_ang": 0.2, "binding_energy_eV": {"r²SCAN": 71.89, "RPBE": 71.81, "PBEsol": 71.78}, "shifts": [{"from": "the substrate's own line", "eV": {"r²SCAN": 0.83, "RPBE": 0.75, "PBEsol": 0.72}, "initial-state_part_in_r²SCAN_eV": 0.5, "final-state_part_in_r²SCAN_eV": 0.33}], "in_r²SCAN": {"bader_charge_without_and_with_the_hole_e": [0.01, 0.06], "correction_for_the_hole's_images_already_included_eV": 0.0}}, {"line": "Pt 4f7/2", "atom": "Pt10", "which_is": "surface Pt bonded to 9 Pt, and to C of the species", "atoms_like_it_with_itself": 2, "bond_lengths_ang": {"Pt": "2.69 to 2.87", "species C": [2.08]}, "height_over_the_clean_face's_outermost_heavy_atom_ang": 0.1, "binding_energy_eV": {"r²SCAN": 71.23, "RPBE": 71.19, "PBEsol": 71.17}, "shifts": [{"from": "the substrate's own line", "eV": {"r²SCAN": 0.17, "RPBE": 0.12, "PBEsol": 0.1}, "initial-state_part_in_r²SCAN_eV": -0.17, "final-state_part_in_r²SCAN_eV": 0.34}], "in_r²SCAN": {"bader_charge_without_and_with_the_hole_e": [0.04, 0.1], "correction_for_the_hole's_images_already_included_eV": 0.0}}], "agreement_of_the_functionals": {"shifts_whose_sign_they_agree_on": 10, "shifts_whose_sign_they_disagree_on": 0, "their_mean_span": "0.13 eV, or 7% of the shifts' mean size"}, "clean_face's_top_atoms'_binding_energies_in_r²SCAN_eV": ["Pt bonded to 9 Pt, 0.0 Å deep: 70.72", "Pt bonded to 12 Pt, 2.3 Å deep: 71.01"], "structure": {"about": "In Å, with z along the outward normal. The atoms with lines are numbered, and the rest of the species and the slab's nearest atoms follow.", "cell_ang": [[11.102, 0.0, 0.0], [-5.551, 9.615, 0.0], [0.0, 0.0, 22.0]], "atoms": ["Ni1 0.00 0.00 0.00", "C2 -2.84 -1.64 -0.66", "O3 -2.86 -1.65 0.53", "C4 0.06 1.92 0.03", "C5 -0.51 -0.30 1.66", "O6 0.13 2.72 0.87", "O7 -0.83 -0.48 2.74", "Pt8 -1.43 -0.83 -1.99", "Pt9 1.45 -0.86 -1.91", "Pt10 -4.21 -0.79 -1.97", "C 1.69 -0.92 0.03", "O 2.41 -1.25 0.87", "Pt -0.02 1.69 -1.91", "Pt -2.79 -3.25 -1.97", "Pt -6.89 -0.80 -2.11", "Pt 2.79 -3.25 -2.10", "Pt -5.55 1.60 -2.09", "Pt -0.02 -0.02 -4.27", "Pt -5.59 -3.23 -2.10", "Pt -2.82 1.65 -2.09", "Pt 0.02 -3.27 -2.09", "Pt -1.40 -2.40 -4.34", "Pt -2.78 -0.01 -4.35", "Pt -5.54 -0.02 -4.36", "Pt 1.36 -2.38 -4.33", "Pt 2.83 1.63 -2.10", "Pt 2.74 -0.02 -4.33", "Pt -4.17 -2.41 -4.35", "Pt -4.14 -5.57 -2.11", "Pt 4.13 -5.58 -2.10"]}, "run_times": ["the ground state of a slab in VASP, in PBEsol and then RPBE and then r²SCAN (73 atoms): 1,753 s on 16 vCPUs (Intel Xeon).", "a core hole of a slab in VASP, in PBEsol and then RPBE and then r²SCAN, 10 runs (73 atoms): 1,567 to 2,505 s each on 16 vCPUs (AMD EPYC, Intel Xeon)."]}